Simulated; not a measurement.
{"formula": "Ce2Ti2O7", "space_group": "Fd-3m", "property": "band gap", "method": {"name": "HSE06, without phonons or spin–orbit coupling", "program": "dft", "known_error": "We have no test on such magnets, and in our tests on 44 magnetic insulators of 3d metals HSE06 missed the measured gap by 0.7 eV on average."}, "notes": ["The remaining notes are on the crystal's structure and ground state.", "r²SCAN+U can choose the wrong magnetic order, or give one to a crystal that really has none."], "caution": "The crystal's structure or ground state is in some doubt; see the notes after the results.", "structure": {"origin_choice": 2, "cell": {"a": 10.371}, "sites": [["Ce", "16c", 0, 0, 0], ["Ti", "16d", 0.5, 0.5, 0.5], ["O", "8a", 0.125, 0.125, 0.125], ["O", "48f", 0.4263, 0.125, 0.125]], "relaxed_in": "r²SCAN+U (U = 1 eV on Ce and 1.4 eV on Ti)", "starting_structure": "a calculated one from the Materials Project"}, "values": {"band_gap_eV": 2.27, "gap_type": "direct", "valence_top_at": "Γ", "conduction_bottom_at": "Γ", "least_direct_gap_eV": 2.27, "sizes_of_the_largest_moments_within_atomic_spheres_μB": {"Ce": 0.92}}, "ground_state": {"method": "r²SCAN+U", "program": "dft", "energy_above_hull_meV_per_atom": 14, "band_gap_eV": 0.8, "magnetic_order": "ferromagnetic", "kind_of_order_is_decided_in_this_method": false}, "notes_on_the_results": {"notes": ["Both edges belong to the majority spin.", "The remaining notes are on the crystal's structure and ground state.", "The crystal lies 14 meV per atom above another structure of this formula, one built by analogy with a form of La₂Ti₂O₇, in space group Cmc2_1.", "The magnetic order is undecided, since the lowest states are too close to rank with confidence."]}, "run_times": {"this_property": ["HSE06 single point with band energies, with its SCF unconverged (22 atoms, 3×3×3 k-mesh, bands at 8 k-points, spin-polarised): 39 s on 16 vCPUs (AMD EPYC).", "HSE06 single point with band energies (22 atoms, 3×3×3 k-mesh, bands at 8 k-points, spin-polarised): 36 min on 16 vCPUs (Intel Xeon).", "Together these used 9.8 vCPU-hours."]}}